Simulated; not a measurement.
{"material": "amorphous Al₆₆Si₃₄ oxynitride with 42% N", "family": "silicate glasses and oxynitrides", "design": {"base": "Al", "second": "Si", "second_percent": 34, "third": null, "third_percent": 0, "fourth": null, "fourth_percent": 0, "nitrogen": 42}, "nominal_atomic_percent": {"Al": 27.73, "N": 24.35, "O": 33.63, "Si": 14.28}, "method": "One cell of this glass, which learned potentials quenched from the melt and DFT then relaxed. One cell's values scatter about the glass's. Springs kept the hot anions from pairing. So fast a quench leaves more disorder than a real glass has, and the composition may really crystallise or unmix. VASP then calculated the cells in r²SCAN+rVV10 at one k-point, without spin. A cell counts as relaxed if no force is over 0.15 eV/Å. A learned potential proposes how the ions follow a strain or a field, and directions in which it slides are pinned. That can leave one cell's modulus a fifth too high. The moduli are Voigt's averages, an upper bound. Neighbours are counted within 1.32 times the cation's usual distance to its three nearest anions, and their means are over the cations. The mean bond length averages each kind of bond's median. The formation energy is from the elements' crystals and molecules, whose runs had their own cutoff and k-meshes, with no correction. The electrons' responses are plain r²SCAN's. The spectrum is of independent electrons on a finer mesh, with the empty bands raised by HSE06's shift. Tauc's line is fitted where α is 30,000 to 200,000 per cm, and no gap is given where it ends well below the cells' lowest transitions. The index is at 633 nm, from ε∞ in a finite field, with that spectrum's dispersion.", "check_against_measurements": {"summary": "Against measurements on dense films and bulk glasses of oxides and oxynitrides, this method's mean error, and its root-mean-square error in a change, were: density 1% low and 5% (45 cases); Young's modulus 18% low and 21% (29 cases); index 1% high and 3% (34 cases); dielectric constant κ 3% low and 37% (76 cases); Tauc gap 13% low and 23% (31 cases, and 1 with no value). Over amorphous materials of all sorts, they were 1% high and 2% for 50 bond lengths, and 1% high and 13% for 53 coordination numbers. No formation energy or thermal conductivity was compared.", "properties": {"density": {"bar": "met", "least_change_taken_as_resolved": "12%"}, "Young's modulus": {"bar": "missed, with an error in a change of 21% (23% among films), against a bar of 11% and 64% for predicting no change", "least_change_taken_as_resolved": "26%"}, "refractive index": {"bar": "missed, with an error in a change of 4.1% among films, against a bar of 3.5% and 19% for predicting no change", "least_change_taken_as_resolved": "7%"}, "dielectric constant κ": {"bar": "missed, with an error in a change of 37% (45% among films), against a bar of 15% and 90% for predicting no change", "least_change_taken_as_resolved": "57%"}, "Tauc gap": {"bar": "missed, with an error in a change of 23%, against a bar of 9% and 39% for predicting no change", "least_change_taken_as_resolved": "26%"}, "mean bond length": {"bar": "missed, with an error in a change of 2.7% among films, against a bar of 2% and 22% for predicting no change", "least_change_taken_as_resolved": "4%"}, "mean coordination number": {"bar": "missed, with an error in a change of 13% (15% among films), against a bar of 10% and 69% for predicting no change", "least_change_taken_as_resolved": "17%"}}}, "atoms_in_the_cell": {"Al": 28, "N": 24, "O": 34, "Si": 14}, "density_g_per_cm3": 2.948, "youngs_modulus_gpa": 151.64, "mean_coordination": 4.238, "mean_bond_length_angstrom": 1.801, "formation_energy_ev_per_atom": -2.264, "static_dielectric_constant": 8.545, "refractive_index": 1.804, "tauc_gap_ev": 4.5, "bulk_modulus_gpa": 116.199, "shear_modulus_gpa": 59.119, "electronic_dielectric_constant": 3.182, "hse06_gap_between_levels_at_gamma_ev": 3.977, "failures": [], "structure_from_the_learned_potential": {"cubic_cell_side_angstrom": 10.482, "positions_angstrom": {"Al": [[2.214, 6.151, 9.039], [9.848, 4.52, 8.764], [1.976, 3.999, 3.85], [3.643, 2.568, 5.967], [7.298, 4.97, 3.606], [4.654, 0.131, 4.924], [0.226, 7.75, 0.823], [2.815, 8.762, 9.283], [9.787, 4.676, 1.755], [2.48, 4.586, 1.378], [5.609, 9.179, 10.361], [2.578, 8.059, 6.263], [10.068, 0.206, 7.765], [9.972, 7.437, 8.326], [6.068, 3.533, 5.561], [8.876, 7.827, 2.744], [0.121, 1.239, 5.309], [2.832, 3.091, 9.559], [8.748, 3.538, 6.371], [1.823, 2.016, 1.768], [7.601, 9.967, 3.972], [1.734, 9.189, 4.091], [10.271, 2.098, 10.452], [5.081, 5.93, 0.207], [7.355, 3.96, 9.715], [9.724, 8.634, 5.938], [7.625, 5.976, 6.998], [9.033, 9.562, 0.041]], "N": [[10.377, 3.382, 7.468], [9.597, 2.724, 4.898], [4.916, 2.24, 4.659], [1.896, 7.6, 0.065], [5.012, 0.339, 0.445], [8.398, 3.872, 2.638], [6.968, 2.182, 10.02], [7.472, 4.822, 5.488], [4.092, 6.975, 6.508], [5.474, 4.595, 3.448], [3.03, 5.485, 4.455], [3.657, 6.029, 1.694], [6.445, 10.316, 5.303], [0.666, 0.162, 3.9], [4.122, 6.148, 9.183], [9.099, 0.204, 6.196], [0.947, 4.197, 2.306], [9.809, 9.232, 1.685], [8.116, 4.626, 8.195], [1.903, 2.965, 5.358], [2.639, 2.603, 7.838], [3.183, 3.161, 2.52], [9.385, 0.708, 9.482], [8.505, 0.855, 3.091]], "O": [[5.974, 7.535, 0.777], [2.495, 0.421, 1.714], [5.065, 7.308, 3.416], [9.518, 7.987, 9.946], [9.85, 6.534, 1.815], [7.262, 2.347, 6.384], [3.907, 8.784, 1.137], [4.352, 2.917, 10.315], [1.914, 8.059, 2.716], [8.868, 8.582, 4.343], [5.765, 2.338, 2.001], [0.336, 5.985, 8.828], [0.961, 8.185, 5.411], [6.442, 4.917, 0.283], [9.576, 3.802, 10.457], [6.456, 6.98, 7.809], [2.188, 5.083, 7.092], [1.548, 2.242, 10.44], [4.591, 10.336, 3.183], [0.023, 1.491, 1.649], [2.195, 4.652, 10.108], [3.187, 9.325, 5.138], [7.327, 9.823, 10.182], [9.019, 7.121, 6.839], [4.657, 8.654, 8.9], [2.127, 7.79, 7.982], [4.566, 4.16, 6.412], [3.789, 0.824, 6.523], [10.328, 8.996, 7.702], [7.133, 8.961, 2.552], [7.5, 6.585, 2.839], [2.517, 10.42, 8.862], [7.029, 0.333, 7.929], [1.069, 0.701, 6.864]], "Si": [[2.542, 0.903, 7.6], [4.296, 5.83, 3.361], [7.428, 0.656, 6.373], [10.04, 0.205, 2.635], [8.787, 2.493, 3.49], [4.803, 2.998, 3.121], [3.528, 5.454, 6.104], [4.882, 7.122, 8.04], [7.591, 0.803, 9.349], [5.512, 1.96, 0.439], [1.46, 3.534, 6.908], [6.28, 7.612, 2.402], [3.994, 10.373, 1.723], [2.842, 7.582, 1.492]]}}, "structure_relaxed_by_dft": {"cubic_cell_side_angstrom": 10.455, "positions_angstrom": {"Al": [[2.209, 6.124, 8.994], [9.818, 4.512, 8.729], [1.949, 3.965, 3.844], [3.64, 2.54, 5.974], [7.275, 4.964, 3.597], [4.649, 0.127, 4.908], [0.209, 7.708, 0.809], [2.819, 8.729, 9.291], [9.74, 4.656, 1.756], [2.46, 4.565, 1.37], [5.579, 9.153, 10.333], [2.574, 8.051, 6.256], [10.046, 0.208, 7.739], [9.935, 7.411, 8.297], [6.049, 3.529, 5.536], [8.858, 7.806, 2.739], [0.203, 1.303, 5.296], [2.828, 3.073, 9.543], [8.72, 3.53, 6.358], [1.777, 2.03, 1.782], [7.575, 9.937, 3.958], [1.751, 9.191, 4.085], [10.225, 2.091, 10.417], [5.079, 5.901, 0.195], [7.395, 3.961, 9.726], [9.702, 8.631, 5.924], [7.606, 5.961, 6.965], [9.0, 9.526, 0.042]], "N": [[10.349, 3.34, 7.463], [9.583, 2.747, 4.876], [4.899, 2.214, 4.652], [1.877, 7.554, 0.071], [5.008, 0.355, 0.434], [8.354, 3.852, 2.628], [6.968, 2.187, 10.001], [7.454, 4.809, 5.465], [4.081, 6.958, 6.476], [5.451, 4.581, 3.466], [2.996, 5.458, 4.448], [3.649, 6.004, 1.685], [6.429, 10.261, 5.295], [0.7, 0.206, 3.878], [4.119, 6.137, 9.149], [9.087, 0.222, 6.171], [0.924, 4.116, 2.285], [9.796, 9.198, 1.685], [8.092, 4.611, 8.16], [1.874, 2.907, 5.351], [2.647, 2.585, 7.821], [3.168, 3.157, 2.52], [9.355, 0.699, 9.456], [8.481, 0.847, 3.099]], "O": [[5.953, 7.513, 0.771], [2.47, 0.44, 1.679], [5.04, 7.289, 3.407], [9.469, 7.943, 9.922], [9.824, 6.501, 1.823], [7.238, 2.341, 6.341], [3.88, 8.777, 1.058], [4.358, 2.939, 10.284], [1.96, 8.055, 2.732], [8.852, 8.581, 4.326], [5.751, 2.337, 2.006], [0.335, 5.965, 8.795], [0.965, 8.189, 5.396], [6.461, 4.919, 0.309], [9.499, 3.797, 10.423], [6.451, 6.986, 7.765], [2.181, 5.054, 7.084], [1.524, 2.245, 10.406], [4.552, 10.29, 3.161], [10.438, 1.495, 1.638], [2.189, 4.641, 10.073], [3.193, 9.326, 5.147], [7.298, 9.786, 10.151], [9.01, 7.094, 6.794], [4.648, 8.642, 8.853], [2.13, 7.773, 7.97], [4.549, 4.142, 6.396], [3.82, 0.81, 6.55], [10.291, 8.973, 7.69], [7.109, 8.95, 2.536], [7.476, 6.58, 2.85], [2.51, 10.39, 8.885], [6.991, 0.351, 7.906], [1.091, 0.684, 6.855]], "Si": [[2.556, 0.88, 7.605], [4.267, 5.81, 3.361], [7.414, 0.647, 6.35], [10.016, 0.206, 2.637], [8.772, 2.483, 3.475], [4.78, 2.987, 3.123], [3.516, 5.439, 6.087], [4.877, 7.116, 8.004], [7.567, 0.799, 9.325], [5.512, 1.97, 0.437], [1.458, 3.503, 6.906], [6.256, 7.6, 2.395], [3.969, 10.365, 1.693], [2.838, 7.56, 1.483]]}}, "run_times": ["melt and quench on the learned potential PET-MAD-S 1.6 (with VASP's single points, to correct its pressure), 6 runs (100 atoms): 5,407 to 8,037 s each on 4 vCPUs (AMD EPYC).", "r²SCAN+rVV10 relaxation in VASP, 6 runs (100 atoms): 181 to 380 s each on 16 vCPUs (AMD EPYC, Intel Xeon).", "r²SCAN response to a field in VASP, 4 runs (100 atoms): 422 to 983 s each on 16 vCPUs (AMD EPYC, Intel Xeon).", "r²SCAN+rVV10 force constants in VASP, 4 runs (100 atoms): 369 to 689 s each on 16 vCPUs (AMD EPYC, Intel Xeon).", "r²SCAN+rVV10 elastic constants in VASP, 6 runs (100 atoms): 587 to 1,002 s each on 16 vCPUs (AMD EPYC, Intel Xeon).", "HSE06 levels in VASP, 4 runs (100 atoms): 99 to 146 s each on 16 vCPUs (AMD EPYC, Intel Xeon).", "r²SCAN optical spectrum in VASP, 4 runs (100 atoms): 317 to 472 s each on 16 vCPUs (AMD EPYC, Intel Xeon)."]}